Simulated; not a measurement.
{"molecule": "AsFBr", "what": "The cross section and rate for the ionisation of bromofluoroarsenic by electrons, with its polarisability, in the gas", "formula": "AsBrF", "about": "Each species is calculated as one molecule in vacuum, in its lowest form found. Molecules are chosen to fill series, and some have never been made.", "series": ["The ions of MFBr, in the gas", "The ions of AsBrX, in the gas", "The ions of AsFX, in the gas", "The ions of AsFₙBr, in the gas", "The ions of AsF₂₋ₙBrₙ, in the gas", "The ions of AsFBrₙ, in the gas"], "method": {"structure": "The lowest form found of the neutral, a doublet, from starts that the learned potential OrbMol-v2 proposed. It was relaxed in ωB97X-D3(BJ), in PySCF.", "cross_section": "The binary-encounter-Bethe (BEB) model of Kim and Rudd (Phys. Rev. A 50, 3954), a formula with no fitted constant, on the binding and kinetic energies of Hartree–Fock orbitals from PySCF 2.15.1. Those are in def2-TZVP. The level with the largest share (92%) of the orbital that ωB97X-D3(BJ)'s ion lacks is moved to ωB97M-V's vertical ionisation energy, as is any that lies above that, and the others keep Hartree–Fock's energies, which are often too deep. The rates depend strongly on those levels, so they're rougher than the peak. It's the total over all the ions that a collision gives, but leaves out excitation followed by autoionisation. Orbitals of like energies are listed together. Atoms beyond Ne have that basis uncontracted, and SBKJC core potentials, after Huo and Kim (Chem. Phys. Lett. 319, 576). Ionisation from those cores is left out.", "on_G₀W₀'s_levels": "The same sum, on ωB97X-D3(BJ)'s orbitals in that basis, with their binding energies from PySCF's G₀W₀ (density-fitted, by analytic continuation), and with no level moved. Each estimates a band of the photoelectron spectrum, without spin–orbit coupling, though beyond about 20 eV a real band often breaks up into satellites. Levels that DFT puts deeper than 40 eV only keep DFT's energies, and are marked so. A level's make-up is Löwdin's, in the free atoms' orbitals. Each spin has levels of its own, which only roughly stand for the ion's multiplets.", "dipole_and_polarisability": "ωB97M-V without its VV10 term, in PySCF, with all electrons in x2c-TZVPPall and diffuse functions. The polarisability is the electronic part alone, from the dipole in small static fields."}, "checks_against_measurements": ["On 13 measured peak cross sections of main-group molecules (etchants, CO2 and halides of Si, Ga, Ge and Sn), BEB on Hartree–Fock's levels is off by a mean of 1.54 Å² (20.6%), and it misses the limits that were set beforehand (20% in values, 50% in their differences, and 85% of those with the right sign). Its mean signed error is -9.8%, and its largest is 3.71 Å². Its differences between related molecules are 38% off, and 10 of the 11 that are clearly not zero have the right sign. On those 13, BEB on G₀W₀'s levels is off by 22.7%, and misses the limits too. On 7 more (alcohols, oxides of nitrogen and C2H2), which are too few to judge, the two are off by 12.5% and 20.6%, or 16.1% and 19.5% with a rough value for SiMe4.", "The rates, and the cross sections away from the peak, aren't checked.", "On 240 measured photoelectron bands up to 20 eV, of 50 small closed-shell molecules with no metal (matched in order), G₀W₀ is off by a mean of 0.24 eV (1.6%) and at most 1.0 eV, which passes the limit of 3% that was set beforehand. On 58 measured first bands of closed shells, many with heavy atoms, G₀W₀ is off by a mean of 0.15 eV (1.3%) and at most 0.5 eV, which passes the limit of 3% that was set beforehand. Radicals' aren't checked.", "On 16 measured polarisabilities (of hydrides, halides, three metallocenes and OsO4), ωB97M-V is off by a mean of 0.31 Å³ (3.6%), which passes the limit of 6% that was set beforehand, as do its trends. It had no case like this one, so this counts as unchecked."], "vertical_ionisation_energy_eV": {"ωB97M-V": 8.81, "PBE0-D3(BJ)": 8.84, "r²SCAN-D4": 8.8, "B2GP-PLYP-D3(BJ)": 8.75, "CCSD(T)": 8.75}, "Hartree–Fock_orbitals_[binding_eV,kinetic_eV,electrons]": [[9.6, 21.0, 1, "moved to the ionisation energy"], [11.7, 20.3, 2], [11.9, 17.6, 1], [12.2, 21.4, 1], [12.5, 22.8, 1], [12.8, 18.7, 1], [16.4, 42.9, 1], [17.1, 53.5, 1], [17.5, 79.4, 1], [18.0, 77.4, 2], [18.4, 78.7, 1], [21.5, 43.7, 1], [22.9, 33.8, 1], [28.8, 13.1, 2], [42.9, 102.1, 2], [715.4, 1013.4, 2]], "BEB_cross_section_Å²": {"10 eV": 0.138, "12 eV": 0.404, "15 eV": 1.56, "20 eV": 3.38, "30 eV": 5.86, "50 eV": 7.76, "70 eV": 8.08, "100 eV": 7.77, "200 eV": 6.09, "500 eV": 3.56, "1000 eV": 2.16}, "its_peak": {"eV": 70, "Å²": 8.08}, "BEB_rate_coefficient_for_Maxwellian_electrons_m³_per_s": {"kT = 2 eV": {"value": 2.7e-16, "with_the_methods'_highest_and_lowest_ionisation_energies": [2.7e-16, 2.8e-16]}, "kT = 3 eV": {"value": 2e-15, "with_the_methods'_highest_and_lowest_ionisation_energies": [2e-15, 2.1e-15]}, "kT = 5 eV": {"value": 1.2e-14, "with_the_methods'_highest_and_lowest_ionisation_energies": [1.2e-14, 1.3e-14]}, "kT = 10 eV": {"value": 6e-14, "with_the_methods'_highest_and_lowest_ionisation_energies": [6e-14, 6.1e-14]}}, "on_G₀W₀'s_levels": {"G₀W₀_levels_[binding_eV,kinetic_eV,electrons,make-up]": [[8.9, 23.2, 1, "71% As 4p, 21% Br 4p"], [11.3, 21.6, 2, "86% Br 4p"], [11.4, 19.0, 1, "91% Br 4p"], [11.8, 28.1, 1, "52% Br 4p, 22% As 4p"], [12.0, 20.8, 1, "78% Br 4p"], [12.1, 29.6, 1, "48% Br 4p, 24% As 4p"], [15.2, 77.0, 1, "91% F 2p"], [15.4, 66.8, 2, "74% F 2p"], [15.7, 60.6, 2, "64% F 2p"], [15.8, 75.4, 1, "88% F 2p"], [19.7, 34.8, 1, "49% As 4s, 29% F 2p"], [20.3, 30.4, 1, "54% As 4s, 22% F 2p"], [24.9, 13.5, 2, "82% Br 4s"], [36.6, 101.7, 2, "88% F 2s"], [673.8, 1012.9, 2, "100% F 1s", "DFT's"]], "BEB_cross_section_Å²": {"10 eV": 0.112, "12 eV": 0.453, "15 eV": 1.7, "20 eV": 3.73, "30 eV": 6.46, "50 eV": 8.51, "70 eV": 8.85, "100 eV": 8.5, "200 eV": 6.66, "500 eV": 3.89, "1000 eV": 2.35}, "its_peak": {"eV": 70, "Å²": 8.85}, "BEB_rate_coefficient_for_Maxwellian_electrons_m³_per_s": {"kT = 2 eV": 2.9e-16, "kT = 3 eV": 2.2e-15, "kT = 5 eV": 1.4e-14, "kT = 10 eV": 6.6e-14}, "agreement": "Its first level, at 8.93 eV, is 1% above ωB97M-V's vertical ionisation energy without its spin–orbit shift. Its peak is 9% above that on Hartree–Fock's levels, and its rate at kT = 3 eV is 9% above theirs."}, "in_ωB97M-V": {"dipole_moment_D": 1.89, "mean_polarisability_Å³": 7.89}, "atoms_in_ωB97X-D3(BJ)_Å": "As 0.000 0.000 0.000; F -1.718 -0.055 -0.271; Br 0.559 -2.003 -0.971", "run_times": ["ωB97X-D3(BJ) relaxations of a neutral species, with its vibrations, and its single points in four functionals and with spin–orbit coupling, and its ions at that structure, its Hartree–Fock orbitals and its dipole in small fields, in PySCF (3 atoms): 168 s on 4 vCPUs (AMD EPYC).", "ωB97X-D3(BJ) single points of a neutral and its cation, with the neutral's Hartree–Fock orbitals and G0W0 levels, in PySCF (3 atoms): 59 s on 4 vCPUs (AMD EPYC)."]}